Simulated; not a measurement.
{"formula": "V3Co20B6", "space_group": "Fm-3m", "property": "magnetocrystalline anisotropy and orbital moments", "method": {"name": "r²SCAN with spin–orbit coupling, by second variation with a local stand-in for r²SCAN's exchange–correlation kernel in the spins' response", "program": "dft", "known_error": "We haven't tested its orbital moments against measurements."}, "notes": ["Orbital moments are means over a site's atoms, within atomic spheres, in second variation, and positive where parallel to the atom's spin.", "The finest k-mesh has 125 points, with 156 empty bands and a smearing of 0.1 eV.", "The remaining notes are on the crystal's structure and ground state.", "r²SCAN puts the magnetic metals Cr, Fe and Co too low in energy beside many of their compounds, so one that has been made can seem unstable, most of all where that element is among its competing phases.", "r²SCAN can give a metal moments that are too large, or that the real one lacks, and can choose the wrong order."], "values": {"anisotropy_constant_MJ_per_m3": null, "spin_magnetisation_T": 0.9, "orbital_moments_μB": {"spins along a": {"V1": -0.023, "V2": -0.013, "Co1": 0.041, "Co2": 0.055}}}, "structure": {"cell": {"a": 10.376}, "sites": [["V", "4a", 0, 0, 0], ["V", "8c", 0.25, 0.25, 0.25], ["Co", "32f", 0.3804, 0.3804, 0.3804], ["Co", "48h", 0, 0.1717, 0.1717], ["B", "24e", 0.2723, 0, 0]], "relaxed_in": "r²SCAN", "starting_structure": "a calculated one from the Materials Project"}, "ground_state": {"method": "r²SCAN", "program": "dft", "energy_above_hull_meV_per_atom": 66, "magnetic_order": "ferrimagnetic"}, "notes_on_the_results": {"notes": ["In the calculated order, spins are parallel out to 2.30 Å, and opposed in all of the Co1–V2 pairs at 2.34 Å and in none of the Co1–Co1 pairs at 2.48 Å. An element's sites are numbered as they come in the structure. The real crystal's pattern can be another.", "Spin–orbit coupling is added to the collinear state by second variation. In r²SCAN the spin moments within atomic spheres are V1 −0.84, V2 −0.78, Co1 1.06, Co2 1.48, B −0.08 μB.", "The crystal and its order are cubic, so to second order in the coupling no direction is favoured. The fourth-order constant that is left isn't calculated. In a metal it is usually some hundredths of a MJ/m³, but can be much more where an atom has a large orbital moment."]}, "run_times": {"this_property": ["r²SCAN single point with force-theorem magnetic anisotropy (29 atoms, 5×5×5 k-mesh, spin-polarised): 56 s on 16 vCPUs (AMD EPYC)."]}}